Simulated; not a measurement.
{"formula": "YCuO2", "space_group": "P6_3/mmc", "property": "point defect", "of": {"defect": "interstitial H"}, "method": {"name": "HSE06 supercell at one k-point, with the atoms held where r²SCAN left them after a search in PBEsol, and corrected for its size", "program": "VASP 6.6.1, with our DFT code for the band gap and the permittivities, and pydefect 0.10.1 for the correction", "known_error": "Hydrogen's levels were 0.09 eV from measured ones on average in eight semiconductors, though in wide gaps it came out deep where a shallow state is also seen."}, "notes": ["Charges from +1 to −1 were calculated, in a supercell of 72 atoms whose images lie 10.6 Å apart. There, at one mean-value k-point, away from Γ, VASP relaxed eleven defect structures with PBEsol, and then, with r²SCAN, the best at each charge that the defect held. A relaxation stops, often at its first step in the second functional, once it is predicted to gain under 4 meV more in the first or 8 meV in the second, and that gain is counted. One that runs out of steps may have up to 50 meV left. The size correction (after Kumagai and Oba) uses a static permittivity of 7.7 to 11.6 by axis.", "Only its likeliest places were calculated, so a lower one may have been missed. Only the nearest neighbours are listed, so longer bonds may be left out.", "The remaining notes are on the crystal's structure and ground state.", "r²SCAN binds monovalent Cu in oxides too weakly against divalent Cu and the metal, by about 0.1 eV for each Cu atom in our test against measurement. So it makes Cu₂O unstable against CuO and Cu, though the real one is stable.", "r²SCAN puts Cu's and Ag's filled d levels too high, so such a compound's gap is typically 0.8 to 1.5 eV too narrow, and can close."], "caution": "Some of these results are doubtful; see the notes after them.", "structure": {"cell": {"a": 3.533, "c": 11.329}, "sites": [["Y", "2a", 0, 0, 0], ["Cu", "2c", "1/3", "2/3", 0.25], ["O", "4f", "1/3", "2/3", 0.0904]], "relaxed_in": "r²SCAN", "starting_structure": "a calculated one from the Materials Project"}, "values": {"host_band_gap_eV": 3.95, "stable_charges": [1, 0, -1], "transition_levels": [{"charges": "+1/0", "above_valence_band_eV": 1.71, "below_conduction_band_eV": 2.24}, {"charges": "0/-1", "above_valence_band_eV": 2.02, "below_conduction_band_eV": 1.93}]}, "ground_state": {"method": "r²SCAN", "program": "our DFT code", "energy_above_hull_meV_per_atom": 20, "magnetic_order": "none"}, "notes_on_the_results": {"notes": ["VASP then ran HSE06 on three of the defect's structures and on the perfect cell, with the atoms held. Those are the states that were stable in r²SCAN or might become so, and the hybrid hasn't tested any other charge. The valence-band top is the perfect cell's highest level, moved by r²SCAN's step from its k-point to the true top, and the gap of 3.9 eV is HSE06's by our DFT code.", "As the Fermi level rises through the gap, the defect's charge goes from +1 to 0, then −1. (+1/0) lies 1.71 eV above the valence-band top and 2.24 eV below the conduction-band bottom. (0/−1) lies 2.02 eV above the valence-band top and 1.93 eV below the conduction-band bottom.", "Counting from the valence-band top, the study from r²SCAN's energies, in the same gap, has (+1/0) at 1.30 eV; (0/−1) at 2.20 eV.", "At a charge of +1, it has 1 O at 1.00 Å. At a charge of 0, with one unpaired electron and 69% of the atoms' spin on three Cu, it has 3 Cu at 1.77 Å. At a charge of −1, it has 3 Cu at 1.75 to 1.79 Å and 1 Y at 2.57 Å.", "HSE06 often makes so wide a gap too narrow, by a few tenths of an eV or, in the widest, by over 2 eV, so levels may lie further from one edge or both than is given, and one just inside the true gap may be missed."]}, "run_times": {"this_property": ["Our DFT code, r²SCAN single point (8 atoms, 98 k-points): 5 s on 4 vCPUs (Intel Xeon 6975P-C).", "Our DFT code, HSE06 single point with band energies (8 atoms, 98 k-points, bands at 2 k-points): 18 s on 16 vCPUs (AMD EPYC).", "Our DFT code, r²SCAN single point with band energies (8 atoms, 192 k-points, bands at 4 k-points): 6 s on 4 vCPUs (AMD EPYC).", "Our DFT code, r²SCAN DFPT Γ-point phonons, permittivity and Born charges with their ground state (8 atoms, 98 k-points, further k-points of its own for the field's response): 65 s on 4 vCPUs (Intel Xeon Platinum 8259CL).", "pydefect, finite-size charge corrections, 13 runs: 2 to 3 s each on 4 vCPUs (AMD EPYC), summing to 32 s.", "Its runs, timed or not, include those on the perfect crystal, and the semilocal search for the defect's structures."]}}